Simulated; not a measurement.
{"formula": "Ti2Pt9Sn", "space_group": "P4/mmm", "property": "electric field gradients and quadrupole couplings", "method": {"name": "r²SCAN", "program": "dft", "known_error": "These runs use's own PAW data, which differ from the ground state's."}, "notes": ["The gradients are for atoms at rest. Vzz is the tensor's principal value of largest size. A coupling is the size of eQVzz/h, for the isotope's tabulated quadrupole moment Q (Stone, IAEA, INDC(NDS)-0833, 2021). A site's number counts its element's sites in the structure's order.", "Spin–orbit coupling is left out, which can move the gradients at and beside Pt and Sn. In our tests it moved some heavy elements' by next to nothing, and Bi's in Bi₂Se₃ by over half."], "caution": "Some of these results are doubtful; see the notes after them.", "structure": {"cell": {"a": 3.953, "c": 11.898}, "sites": [["Ti", "2g", 0, 0, 0.3355], ["Pt", "1c", 0.5, 0.5, 0], ["Pt", "2e", 0, 0.5, 0.5], ["Pt", "2h", 0.5, 0.5, 0.3373], ["Pt", "4i", 0, 0.5, 0.177], ["Sn", "1a", 0, 0, 0]], "relaxed_in": "r²SCAN", "starting_structure": "a calculated one from the Alexandria database"}, "values": {"sites": {"Ti": {"Vzz_1e21_V_per_m2": -0.08, "asymmetry": 0.0, "isotope": "49Ti", "quadrupole_coupling_size_MHz": 0.487, "highest_NQR_line_MHz": 0.104}, "Pt1": {"Vzz_1e21_V_per_m2": -15.5, "asymmetry": 0.0, "Vzz_axis": "along c"}, "Pt2": {"Vzz_1e21_V_per_m2": -8.78, "asymmetry": 0.01, "Vzz_axis": "at right angles to c"}, "Pt3": {"Vzz_1e21_V_per_m2": -9.94, "asymmetry": 0.0, "Vzz_axis": "along c"}, "Pt4": {"Vzz_1e21_V_per_m2": -14.8, "asymmetry": 0.03, "Vzz_axis": "at right angles to c"}, "Sn": {"Vzz_1e21_V_per_m2": 4.38, "asymmetry": 0.0}}}, "ground_state": {"method": "r²SCAN", "program": "dft", "energy_above_hull_meV_per_atom": 0, "magnetic_order": "none"}, "notes_on_the_results": {"notes": ["By Löwdin's projections in the DFT code, Pt1's d orbitals hold 9.08 electrons, and dxy + dx²−y² − (dxz + dyz)/2 − dz² is 0.00, with z along the axis of Vzz; Pt3's d orbitals hold 8.97 electrons, and dxy + dx²−y² − (dxz + dyz)/2 − dz² is −0.02, with z along the axis of Vzz; Pt4's d orbitals hold 9.02 electrons, and dxy + dx²−y² − (dxz + dyz)/2 − dz² is −0.01, with z along the axis of Vzz. These counts move charge from anions to cations, so they compare only between sites with like neighbours, and to about 0.03 electron. A positive imbalance makes Vzz more positive, but uneven p orbitals, which aren't counted, often outweigh it.", "The gradient at Pt1, Pt2, Pt3 and Pt4 is what is left of large parts that cancel.", "At Ti and Sn, a coarser mesh of k-points may change the gradient by up to a quarter, or by 0.04 × 10²¹ V/m² where it is small.", "We haven't compared a gradient at Pt1, Pt2, Pt3 and Pt4 with measurement, so the known error doesn't cover it."]}, "run_times": {"this_property": ["r²SCAN single point with electric field gradients (12 atoms, 1,014 k-points): 2.2 min on 4 vCPUs (Intel Xeon).", "r²SCAN single point with electric field gradients on a coarser k-mesh as a check (12 atoms, 486 k-points): 18 s on 4 vCPUs (Intel Xeon).", "r²SCAN single point (12 atoms, 486 k-points): 31 s on 4 vCPUs (AMD EPYC).", "Together these used 12 vCPU-minutes."]}}